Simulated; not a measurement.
{"formula": "RaH2Br4", "space_group": "Fdd2", "property": "relaxed structure and formation energy", "method": {"name": "r²SCAN+rVV10", "program": "dft", "known_error": "On compounds with a large volume per atom in our tests, it missed measured formation enthalpies by 0.06 eV per atom and volumes by 1.7% on average."}, "notes": ["The values with spin–orbit coupling rest on a further run, with no atom moved. All the others leave it out.", "The hull is built from a list of measured and predicted phases of these elements, in the same method. Most of those were relaxed by a learned potential and then loosely by DFT, which in a few left the potential's cell as it was.", "The formation energy leaves out zero-point energy, which matters with so much hydrogen.", "A label such as Br1 counts that element's sites, in the structure's order.", "The formation energy is relative to bcc Ra, H₂ molecules and solid Br₂.", "Nearly all the compounds of Ra from which the hull is built are copies of like elements' compounds, so a missing competing phase is likelier than usual.", "Radium has no stable isotope, so this crystal is radioactive.", "The gap of a halide in r²SCAN+rVV10 is typically 25 to 35% too narrow, by our tests."], "caution": "Some of these results are doubtful; see the notes after them.", "values": {"formation_energy_eV_per_atom": -1.172, "energy_above_hull_meV_per_atom": 54, "cohesive_energy_eV_per_atom": 2.93, "band_gap_eV": 4.55, "gap_is_direct": true, "least_direct_gap_eV": 4.55, "density_g_per_cm3": 4.74, "volume_Å3_per_atom": 27.4, "magnetic_order": "none", "formation_energy_with_spin_orbit_eV_per_atom": -1.168, "band_gap_with_spin_orbit_eV": 4.48, "least_direct_gap_with_spin_orbit_eV": 4.48, "dimensions_of_bonding": 3, "is_polar": true, "nearest_neighbours_Å": {"H–Br": 1.54, "Ra–Br": 3.31}, "neighbours": {"Ra": "8 Br at 3.31 to 3.62 Å", "H": "2 Br at 1.54 and 1.95 Å (175° apart)", "Br1": "1 H at 1.95 Å and 2 Ra at 3.31 and 3.40 Å (Ra–Br–Ra 109°)", "Br2": "1 H at 1.54 Å and 2 Ra at 3.49 and 3.62 Å (Ra–Br–Ra 101°)"}, "lowest_mixture_of_other_formulas": [{"formula": "HBr", "space_group": "Cmc2_1", "share_of_atoms": 0.571, "formation_energy_eV_per_atom": -0.264, "structure_is_from": "the Materials Project"}, {"formula": "RaBr2", "space_group": "Pnma", "share_of_atoms": 0.429, "formation_energy_eV_per_atom": -2.511, "structure_is_by_analogy": true}], "energy_above_that_mixture_meV_per_atom": 54}, "structure": {"cell": {"a": 13.524, "b": 15.576, "c": 7.285}, "sites": [["Ra", "8a", 0, 0, 0], ["H", "16b", -0.0001, 0.1946, 0.4142], ["Br", "16b", 0.0762, 0.1996, -0.0702], ["Br", "16b", 0.0656, 0.114, 0.4158]], "relaxed_in": "r²SCAN+rVV10", "before_relaxation": {"source": "a guess, made by putting other elements into another crystal's structure, with its cell estimated from like compounds, by learned potentials and a fit to DFT's volumes", "space_group": "Fdd2", "cell": {"a": 13.259, "b": 16.378, "c": 7.908}, "sites": [["Ra", "8a", 0, 0, 0], ["H", "16b", 0.0509, 0.2062, 0.5228], ["Br", "16b", 0.0644, 0.1938, 0.0051], ["Br", "16b", 0.1104, 0.1309, 0.5335]]}}, "notes_on_the_results": {"notes": ["DFT reaches this structure both by itself and after a learned potential has taken the relaxation's first steps. No distortion of lower symmetry was looked for, except any that an order of spins or orbitals brings, so the crystal may be unstable against one.", "The crystal's relaxation moved far from the starting structure.", "Through its 8 Br, Ra shares edges with 4 Ra.", "No moments survive from a start with parallel spins.", "The band gap is direct, at Γ."]}, "run_times": {"relaxation_and_ground_state": ["The learned potential PET-MAD, first guess at the structure, which DFT may not use (14 atoms): 15 s on 4 vCPUs (AMD EPYC).", "r²SCAN+rVV10 single point, 3 runs (14 atoms): from 36 s (3×3×3 k-mesh) to 3.5 min (32 k-points, spin-polarised) on 4 vCPUs (Intel Xeon), summing to 6.1 min.", "r²SCAN+rVV10 single point (14 atoms, 5×5×5 k-mesh): 30 s on 16 vCPUs (Intel Xeon).", "r²SCAN+rVV10 relaxation, 2 runs (14 atoms): 29 s (3×3×3 k-mesh, 2 steps) and 2.7 min (32 k-points, 13 steps) on 16 vCPUs (Intel Xeon).", "r²SCAN+rVV10 relaxation (14 atoms, 16 k-points, 13 steps): 6.6 min on 4 vCPUs (Intel Xeon).", "r²SCAN+rVV10 single point with band energies (14 atoms, 32 k-points, bands at 45 k-points): 26 s on 16 vCPUs (Intel Xeon).", "r²SCAN+rVV10 single point with band energies (14 atoms, 32 k-points, bands at 4 k-points): 54 s on 4 vCPUs (Intel Xeon).", "r²SCAN+rVV10+SOC single point with band energies (14 atoms, 3×3×3 k-mesh, bands at 9 k-points): 68 s on 16 vCPUs (Intel Xeon).", "Together these used 2.3 vCPU-hours."]}}